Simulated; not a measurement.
{"formula": "CuCoCrO4", "space_group": "P4_122", "property": "band gap", "method": {"name": "HSE06, without phonons or spin–orbit coupling", "program": "dft", "known_error": "In our tests on 44 magnetic insulators of 3d metals, HSE06 missed the measured gap, mostly an edge of absorption, by 0.7 eV on average, and was usually too wide."}, "notes": ["The least direct gap is taken within one spin.", "If this gap lies between the filled and the empty d levels of Co, HSE06 may overstate it, since in pyrite it sets such levels over 1 eV farther apart than GW does (Zhang and Jiang, 2021, Front. Chem. 9, 747972).", "HSE06's band edges were sought on its k-mesh, at points where the ground state's bands lie at or near their edges, and where its own levels pointed to a narrower gap. So a place that symmetry doesn't fix is usually taken from those bands, and is only rough.", "HSE06 can hold up moments and open a false gap in a compound that is really a metal, as many with one d electron or a mixed valence are.", "Coordinates of k are in the reciprocal axes of the conventional cell.", "The remaining notes are on the crystal's structure and ground state.", "r²SCAN binds monovalent Cu in oxides too weakly against divalent Cu and the metal, by about 0.1 eV for each Cu atom in our test against measurement. So it makes Cu₂O unstable against CuO and Cu, though the real one is stable.", "r²SCAN+U can choose the wrong magnetic order, or give one to a crystal that really has none."], "caution": "The crystal's structure or ground state is in some doubt; see the notes after the results.", "values": {"band_gap_eV": 2.18, "gap_type": "indirect", "valence_top_at": "near k = (0.4, 0.4, 0.3)", "conduction_bottom_at": "Γ", "least_direct_gap_eV": 2.25, "least_direct_gap_at": "Γ", "sizes_of_the_largest_moments_within_atomic_spheres_μB": {"Cr": 2.43, "Cu": 0.74}}, "structure": {"cell": {"a": 5.944, "c": 7.651}, "sites": [["Cu", "4c", 0.2475, 0.2475, 0.375], ["Co", "4a", 0, 0.2453, 0], ["Cr", "4b", 0.5, 0.2431, 0], ["O", "8d", 0.034, 0.2432, 0.751], ["O", "8d", 0.2447, 0.4589, 0.0054]], "relaxed_in": "r²SCAN+U (U = 2.3 eV on Co and 1 eV on Cr)", "starting_structure": "a calculated one from the Open Quantum Materials Database"}, "ground_state": {"method": "r²SCAN+U", "program": "dft", "energy_above_hull_meV_per_atom": 39, "band_gap_eV": 0.21, "magnetic_order": "ferrimagnetic", "kind_of_order_is_decided_in_this_method": false}, "notes_on_the_results": {"notes": ["Both edges belong to the majority spin.", "The remaining notes are on the crystal's structure and ground state.", "One compound that might be among its lowest competing phases, Cu₅Co₁₉O₃₂ (structure by analogy, space group R3m, with 56 atoms in its primitive cell), went uncalculated, so the energy above the hull may be too low.", "The magnetic order is undecided, since the states that were compared may fill their orbitals differently."]}, "run_times": {"this_property": ["HSE06 single point with band energies, 2 runs (28 atoms, 30 k-points, spin-polarised): 2.2 min (bands at 5 k-points) and 2.3 min (bands at 9 k-points) on 16 vCPUs (AMD EPYC)."]}}